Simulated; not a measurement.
{"formula": "Sc2RuZnC", "space_group": "P4/mmm", "property": "optical response and colour of a metal", "method": {"name": "r²SCAN", "program": "dft", "known_error": "In our tests on 21 metals, its reflectance near 633 nm missed the measured one by 4 percentage points in the median, but by 19 to 28 in copper, TiN and AuAl₂, and in an earlier test by 38 in VN."}, "notes": ["The spectrum is that of independent particles, without local fields or spin–orbit coupling. The free electrons' damping isn't calculated, but taken as 0.1 eV. The transitions between bands are smeared by 0.1 eV, and their lifetimes, which would smooth peaks and dips, are left out.", "A reflectance is a flat surface's at normal incidence, and the colour is that of its mirror reflection in daylight. They and ε are means over polarisations. The film is free-standing and has that mean ε, and the sunlight is AM1.5G. The sphere is far smaller than the wavelength, and a value for a range is a mean over photon energy.", "The lowest plasmon is taken as the first energy at which ε₁ rises through zero with an ε₂ under 2, or under 5 if that zero is sharp. The strongest peak of energy loss can lie far higher. Over 8 eV ε₁ often grazes zero, so the plasmon can be many eV wide, and another zero could have counted. Its energy hasn't been tested against measurement."], "values": {"unscreened_plasma_energy_of_free_electrons_eV": 3.46, "least_unscreened_plasma_energy_over_polarisations_eV": 3.39, "polarisation_of_plasmon_and_onset": "none, as they are those of the mean ε", "lowest_plasmon_eV": 15.12, "interband_onset_eV": null, "reflectance_percent": {"450 nm": 48, "550 nm": 51, "633 nm": 53, "650 nm": 53}, "permittivity_at_633_nm": {"ε1": 1.1, "ε2": 20}, "interband_ε2": {"0.5 eV": 9.1, "0.75 eV": 18, "1 eV": 37, "1.25 eV": 28, "1.5 eV": 27, "2 eV": 20, "3 eV": 12, "5 eV": 8.4}, "colour_CIELAB": {"L*": 77, "a*": 0, "b*": 4, "C*": 4}, "sunlight_absorbed_by_an_opaque_piece_percent": 47, "daylight_through_a_10_nm_film_percent": 25, "width_of_hyperbolic_range_eV": 0.02, "absorption_of_a_small_sphere_in_water_um2_per_um3": {"400 to 700 nm": 16, "700 to 1350 nm": 4.6}, "mean_interband_ε2_from_800_to_2500_nm": 25}, "structure": {"cell": {"a": 4.54, "c": 3.852}, "sites": [["Sc", "2e", 0, 0.5, 0.5], ["Ru", "1a", 0, 0, 0], ["Zn", "1c", 0.5, 0.5, 0], ["C", "1b", 0, 0, 0.5]], "relaxed_in": "r²SCAN", "starting_structure": "a calculated one from the Alexandria database"}, "ground_state": {"method": "r²SCAN", "program": "dft", "energy_above_hull_meV_per_atom": 29, "magnetic_order": "none"}, "notes_on_the_results": {"notes": ["The free electrons' plasma energy is 3.46 eV (3.5 across c and 3.4 along c). The mean ε₁ first rises through zero at 0.58 eV, but with an ε₂ of 14 that is too damped to count as a plasmon. The lowest zero that is sharp, or has little loss, is the plasmon at 15.12 eV.", "Up to 8 eV, the mean ε₂ of the transitions between bands has a local peak of 37 at 1.0 eV. It is already over 1 at 0.3 eV, the lowest energy that is looked at, so no onset is given. A clear window, in which it stays under 1 just above the plasmon, is looked for only where the plasmon lies under 5 eV.", "At 633 nm, by axis, ε is 2.7 + 20i across c and −2.2 + 22i along c. Depending on the polarisation, it reflects 51% across c and 57% along c, a contrast of 6 points.", "The absorption of a small sphere of it in water has no strong, clear peak between 0.5 and 5 eV, but rises to 49 μm² per μm³ by 5 eV. The sphere's plasmon needs ε₁ near −3.5 and a small ε₂.", "From 2.57 eV to 4.21 eV, ε₁ is negative for one polarisation and positive for another, and that is the widest of several such stretches. But to count as hyperbolic it has to be larger in size than ε₂ in both, and no such range is 0.05 eV wide. Within that stretch it comes nearest at 3.40 eV, where ε is 2.5 + 9.8i across c and −4.7 + 9.2i along c."]}, "run_times": {"this_property": ["r²SCAN single point with independent-particle optics (5 atoms, 768 k-points, 384-point k-mesh for the optics, 69 bands, k·p interpolation between the k-points): 22 s on 4 vCPUs (AMD EPYC)."]}}